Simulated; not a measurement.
{"formula": "Ti4TaPt5", "space_group": "P4/mmm", "property": "a calculation that gave no result", "of": {"calculation": "magnetocrystalline anisotropy", "settings": {"functional": "r2SCAN", "self-consistent": false}}, "method": {"name": "magnetocrystalline anisotropy, for the crystal as relaxed in r²SCAN", "program": "dft"}, "notes": ["The remaining notes are on the crystal's structure and ground state.", "r²SCAN can give a metal moments that are too large, or that the real one lacks, and can choose the wrong order."], "caution": "The crystal's structure or ground state is in some doubt; see the notes after the results.", "structure": {"cell": {"a": 2.811, "c": 19.633}, "sites": [["Ti", "2g", 0, 0, 0.2033], ["Ti", "2g", 0, 0, 0.4011], ["Ta", "1a", 0, 0, 0], ["Pt", "1d", 0.5, 0.5, 0.5], ["Pt", "2h", 0.5, 0.5, 0.1035], ["Pt", "2h", 0.5, 0.5, 0.3025]], "relaxed_in": "r²SCAN", "starting_structure": "a calculated one from the Alexandria database"}, "ground_state": {"method": "r²SCAN", "program": "dft", "energy_above_hull_meV_per_atom": 14, "magnetic_order": "antiferromagnetic", "kind_of_order_is_decided_in_this_method": false}, "notes_on_the_results": {"notes": ["The anisotropy is not settled, since the spins' response to spin–orbit coupling could not be solved.", "The remaining notes are on the crystal's structure and ground state.", "The magnetic order is undecided, since the lowest states are too close to rank with confidence."]}, "run_times": {"this_calculation": ["r²SCAN single point with force-theorem magnetic anisotropy, stopped by an error (20 atoms, 169 k-points, spin-polarised): 69 s on 16 vCPUs (AMD EPYC)."]}}